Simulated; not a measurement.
{"formula": "LiTa3O8", "space_group": "C2/c", "property": "point defect", "of": {"defect": "interstitial Li"}, "method": {"name": "HSE06 supercell at one k-point, with the atoms relaxed from where r²SCAN left them after a search in PBEsol, and corrected for its size, with r²SCAN's changes of energy in a larger supercell of 192 atoms", "program": "VASP 6.6.1, with our DFT code for the band gap and the permittivities, and pydefect 0.10.1 for the correction", "known_error": "This sort of defect wasn't checked systematically, but donors' levels deeper than 0.1 eV were 0.3 eV from measured ones on average, and anion vacancies' 0.5 eV; those tests had no larger supercell and no relaxation in the hybrid."}, "notes": ["Charges from +1 to −1 were calculated, in a supercell of 96 atoms whose images lie 10.1 Å apart. There, at one mean-value k-point, away from Γ, VASP relaxed 25 defect structures with PBEsol, and then, with r²SCAN, the best at each charge that the defect held. A relaxation stops, often at its first step in the second functional, once it is predicted to gain under 4 meV more in the first or 8 meV in the second, and that gain is counted. One that runs out of steps may have up to 50 meV left. The size correction (after Kumagai and Oba) uses a static permittivity of 24 to 30 by axis.", "Only its likeliest places were calculated, so a lower one may have been missed. Only the nearest neighbours are listed, so longer bonds may be left out.", "In such a compound of Ta, HSE06's gap may be too wide as well as too narrow, and the levels' depths err with it.", "The remaining notes are on the crystal's structure and ground state.", "In a wide-gap oxide of Ti, V, Nb, Ta, Mo or W, the gap in r²SCAN is typically 0 to 15% below the measured edge of absorption, by our tests."], "caution": "Some of these results are doubtful; see the notes after them.", "structure": {"cell": {"a": 9.429, "b": 11.565, "c": 5.045, "beta": 90.95}, "sites": [["Li", "4e", 0, 0.1571, 0.25], ["Ta", "4e", 0, 0.6692, 0.25], ["Ta", "8f", 0.2406, 0.0868, 0.7463], ["O", "8f", 0.1167, 0.197, 0.6048], ["O", "8f", 0.1166, 0.3219, 0.0754], ["O", "8f", 0.1325, 0.4365, 0.5817], ["O", "8f", 0.1461, 0.0491, 0.0639]], "relaxed_in": "r²SCAN", "starting_structure": "a calculated one from the Materials Project"}, "values": {"host_band_gap_eV": 4.98, "stable_charges": [1, 0], "further_charges_may_be_stable": true, "transition_levels": [{"charges": "+1/0", "above_valence_band_eV": null, "below_conduction_band_eV": null}]}, "ground_state": {"method": "r²SCAN", "program": "our DFT code", "energy_above_hull_meV_per_atom": 0, "magnetic_order": "none"}, "notes_on_the_results": {"notes": ["VASP then relaxed the perfect cell and two of the defect's structures in HSE06, on the same lattice. The perfect cell's atoms moved by up to 0.02 Å, which gained 0.12 eV, and the defect's structures were given the same moves beforehand. The valence-band top is the perfect cell's highest level, moved by r²SCAN's step from its k-point to the true top. The gap of 4.98 eV is HSE06's by our DFT code on r²SCAN's structure, plus the 0.04 eV by which relaxing widened it at the cell's k-point. These values leave out spin–orbit coupling, which narrows the ground state's gap by 0.03 eV.", "A carrier is widely spread in the hybrid. In so small a cell its exchange with itself and the size correction then make its level too deep, so that isn't settled.", "With r²SCAN, VASP also relaxed the states that are stable or nearly so in a larger supercell, of 192 atoms whose images lie 13.7 Å apart, and corrected them likewise. That changed their energies by 0.00 eV at +1 and +0.05 eV at 0. HSE06 wasn't run in that cell, and its energies at those charges are given the same changes.", "As the Fermi level rises through the gap, the defect's charge goes from +1 to 0. (+1/0) isn't settled, and came out 4.93 eV above the valence-band top and 0.05 eV below the conduction-band bottom. No negative state was found to be stable in the gap (but no starting structure put a second electron into the first one's distortion).", "Counting from the valence-band top, the study from r²SCAN's energies, in HSE06's gap of 4.94 eV on r²SCAN's structure, has (+1/0) at 4.70 eV. That study's energy at a charge of 0 isn't plain r²SCAN's, whose self-interaction tends to spread a carrier. The trapped electron's energy is taken from its orbital, as calculated in the same structure without that carrier. Not all of that study's levels are settled.", "At a charge of +1, it has 6 O at 1.94 to 2.23 Å. At a charge of 0, with one unpaired electron and 42% of the atoms' spin on two Ta, it has 6 O at 1.94 to 2.22 Å.", "The defect's own relaxation in HSE06 gained 0.01 eV at +1 and 0.04 eV at 0. At a charge of 0 a carrier has a wide orbital, which in so small a cell gains up to 0.12 eV too much by exchange with itself, so it may be bound that much less."]}, "run_times": {"this_property": ["Our DFT code, r²SCAN single point (24 atoms, 36 k-points): 7 s on 4 vCPUs (AMD EPYC 9R45).", "Our DFT code, HSE06 single point with band energies (24 atoms, 24 k-points, bands at 6 k-points): 64 s on 16 vCPUs (AMD EPYC).", "Our DFT code, r²SCAN single point with band energies (24 atoms, 90 k-points, bands at 4 k-points): 7 s on 16 vCPUs (AMD EPYC).", "Our DFT code, r²SCAN DFPT Γ-point phonons, permittivity and Born charges with their ground state (24 atoms, 36 k-points, further k-points of its own for the field's response): 52 s on 16 vCPUs (AMD EPYC).", "pydefect, finite-size charge corrections, 34 runs: 2 to 8 s each on 4 vCPUs, summing to 87 s.", "Its runs, timed or not, include those on the perfect crystal, and the semilocal search for the defect's structures."]}}